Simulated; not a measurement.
{"formula": "Ba2Mg3InGe4", "space_group": "P-4m2", "property": "orbital make-up of the electronic states", "method": {"name": "r²SCAN, with Löwdin's projections of the states", "program": "our DFT code", "known_error": "In our tests on 61 crystals, our DFT code and VASP agreed within 0.05 eV on a centre and 1 point on a share nine times in ten, but another choice of orbitals often changes a share by 10 to 60% of itself, and typically moves a centre by 0.1 eV, or by 0.3 for an early metal's d and 0.7 for a metal's p."}, "notes": ["Our DFT code projects the states on free atoms' orbitals, made orthogonal by Löwdin's method, and our own script averages over energy, so counts and shares are approximate.", "A shell's centre is the mean energy of the middle 80% of its filled states, over all its element's atoms, and its marks are the means around their 10% and 90% points. Its count includes its share of the bonds, so a formally empty shell has one too.", "Energies are from the Fermi level, and states are counted down to −17 eV. A shell may have gaps between its marks, so its centre is a mean and needn't be a level. Weight in a distant band can pull a mark far out, and the centre too.", "Densities of states are of both spins, and are converged to about 5%, except beside narrow peaks and in dips. Those at the Fermi level are averaged over about 0.1 eV, so beside a steep edge they take in its tail.", "The rest of the states lies in shells that aren't named, such as most elements' outer s, or in no orbital, as between the atoms. Most metals' empty p shells aren't projected on, so their neighbours' counts and shares take in part of that weight.", "The empty d shell of Ba is projected on for the shares, and not for the counts.", "The d shell of Ba is wide enough to take in part of the neighbours' states, so its weight at the Fermi level can be too high.", "These states are calculated without spin–orbit coupling, which would split Ba 5p and In 5p."], "structure": {"cell": {"a": 4.74, "c": 11.203}, "sites": [["Ba", "2g", 0, 0.5, 0.263], ["Mg", "1a", 0, 0, 0], ["Mg", "2g", 0, 0.5, 0.6183], ["In", "1b", 0.5, 0.5, 0], ["Ge", "1c", 0.5, 0.5, 0.5], ["Ge", "1d", 0, 0, 0.5], ["Ge", "2g", 0, 0.5, 0.8615]], "relaxed_in": "r²SCAN", "starting_structure": "a calculated one from the Alexandria database"}, "values": {"filled_shells": {"Ba 5p": {"electrons_per_atom": 6.0, "centre_eV": -14.0, "lower_mark_eV": -14.1, "upper_mark_eV": -13.6}, "In 5s": {"electrons_per_atom": 1.2, "centre_eV": -6.4, "lower_mark_eV": -9.7, "upper_mark_eV": -3.5}, "In 5p": {"electrons_per_atom": 2.2, "centre_eV": -4.17, "lower_mark_eV": -9.2, "upper_mark_eV": -1.6}, "Ge 4s": {"electrons_per_atom": 1.7, "centre_eV": -8.34, "lower_mark_eV": -9.7, "upper_mark_eV": -4.3}, "Ge 4p": {"electrons_per_atom": 3.8, "centre_eV": -2.27, "lower_mark_eV": -5.1, "upper_mark_eV": -0.8}}, "states_at_the_fermi_level_per_eV_per_atom": 0.15, "mean_states_per_eV_per_atom_in_ranges_from_the_fermi_level": {"−1.5 to 0 eV": 0.37, "−0.3 to 0 eV": 0.14, "0 to 0.3 eV": 0.16, "0 to 1.5 eV": 0.34}, "shares_at_the_fermi_level_percent": {"Ge 4p": 51, "Ba 5d": 15, "In 5s": 9, "Ge 4s": 7, "In 5p": 6, "the rest": 13}, "states_at_the_fermi_level_per_eV_per_atom_of_its_element": {"Ba 5d": 0.11, "In 5s": 0.13, "In 5p": 0.084, "Ge 4s": 0.026, "Ge 4p": 0.19}}, "ground_state": {"method": "r²SCAN", "program": "our DFT code", "energy_above_hull_meV_per_atom": 34, "magnetic_order": "none"}, "notes_on_the_results": {"notes": ["Within 1.5 eV of the Fermi level the density of states, per eV and atom and averaged over about 0.1 eV, is highest (0.72) at the lower end of that range. Within 1.5 eV of the Fermi level it is lowest (0.12) at +0.30 eV."]}, "run_times": {"this_property": ["Our DFT code, r²SCAN single point with density of states, 2 runs (10 atoms, 256 k-points, 1,176-point k-mesh for the density of states): 34 to 43 s each on 16 vCPUs (AMD EPYC).", "Of these, the runs added for the analysis of the shells (methods run: r²SCAN) used 11 vCPU-minutes.", "Of these, the runs added for the analysis of the Fermi level (methods run: r²SCAN) used 9.1 vCPU-minutes.", "A calculation may also rest on runs that weren't added for it."]}}